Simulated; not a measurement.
{"material": "amorphous Si₅₀B₄₁Zr₉ oxide", "nominal_atomic_percent": {"B": 14.67, "O": 64.22, "Si": 17.89, "Zr": 3.22}, "how_its_cells_were_made": "The learned potential PET-MAD-S 1.6 cooled 6 melts of about 100 atoms (starting temperature 4200 to 4500 K) at 110 to 120 K/ps, with its pressure corrected to DFT's, to 45% of their starting temperature, and then to 300 K in a few ps. VASP, in r²SCAN+rVV10 without spin, then relaxed each glass's atoms and volume at 0 K. Springs kept the hot anions from pairing. So fast a quench leaves more disorder than a real glass has, and the composition may really crystallise or unmix.", "caution": "Some of these results are doubtful; see the notes after them.", "cell": "Number 2 of 6. One cell's values scatter about the glass's.", "atoms_in_the_cell": {"B": 16, "O": 66, "Si": 18, "Zr": 3}, "structure": {"method": "A learned potential's quench, last relaxed in r²SCAN+rVV10 by our DFT code.", "cubic_cell_side_angstrom": 11.202, "positions_angstrom": {"B": [[9.46, 1.05, 8.07], [5.4, 6.26, 0.16], [3.31, 9.3, 4.55], [7.84, 2.46, 10.21], [7.24, 8.27, 3.84], [9.29, 4.26, 1.74], [8.24, 2.46, 6.37], [3.58, 6.31, 1.89], [9.89, 11.02, 3.86], [0.35, 5.95, 5.38], [10.94, 5.21, 8.65], [7.21, 3.86, 3.14], [6.48, 10.32, 2.79], [4.36, 2.04, 1.28], [10.07, 6.44, 0.45], [1.95, 0.18, 4.9]], "O": [[8.82, 2.12, 7.58], [7.01, 5.29, 8.44], [3.09, 5.06, 2.1], [8.99, 3.25, 10.2], [5.92, 10.79, 1.67], [8.08, 4.51, 2.3], [6.69, 2.98, 9.69], [3.79, 8.36, 5.39], [1.72, 9.85, 1.77], [3.37, 2.17, 7.94], [2.71, 6.92, 10.54], [4.85, 6.44, 1.4], [5.63, 8.93, 7.2], [2.03, 1.02, 5.97], [2.29, 10.07, 5.02], [5.24, 3.47, 6.54], [3.84, 9.09, 0.49], [10.69, 10.25, 3.06], [1.15, 8.63, 9.61], [7.13, 2.48, 3.17], [6.49, 11.14, 3.91], [5.26, 7.23, 10.4], [11.09, 3.85, 8.67], [0.34, 4.6, 5.76], [5.62, 10.76, 9.2], [8.3, 7.38, 3.99], [6.04, 5.11, 11.0], [7.86, 1.21, 10.7], [1.65, 0.28, 8.56], [5.29, 6.41, 6.29], [10.5, 6.78, 5.3], [8.12, 6.49, 6.53], [7.41, 9.35, 10.95], [1.52, 0.64, 3.67], [0.14, 6.81, 0.08], [9.37, 10.96, 7.66], [2.83, 4.5, 6.9], [4.86, 1.55, 0.26], [10.18, 11.06, 5.2], [9.83, 9.44, 10.02], [0.81, 6.03, 8.88], [2.79, 7.39, 2.18], [3.83, 9.48, 3.27], [9.7, 5.74, 8.48], [8.98, 8.87, 6.0], [7.18, 9.12, 2.8], [3.81, 2.55, 2.33], [0.29, 2.8, 10.97], [10.36, 1.27, 9.11], [9.89, 3.02, 1.89], [6.39, 4.61, 3.92], [3.88, 10.87, 7.24], [8.91, 0.57, 3.33], [6.3, 8.31, 4.79], [8.99, 7.21, 0.15], [1.27, 3.23, 2.17], [8.08, 7.72, 8.96], [0.09, 9.46, 7.11], [9.99, 5.23, 1.09], [0.32, 0.89, 1.42], [8.14, 3.75, 6.06], [1.68, 6.27, 5.1], [7.78, 1.44, 5.58], [3.78, 8.91, 9.04], [2.65, 3.8, 4.37], [4.58, 4.33, 8.91]], "Si": [[9.01, 7.36, 5.44], [3.87, 8.07, 10.39], [7.54, 1.16, 4.01], [4.0, 3.59, 7.57], [9.98, 10.05, 6.42], [8.25, 6.34, 8.19], [5.25, 7.97, 5.96], [3.08, 8.97, 1.92], [2.71, 0.77, 7.46], [8.6, 8.47, 10.35], [1.16, 7.09, 10.07], [2.0, 4.69, 5.56], [0.12, 2.49, 1.34], [4.75, 9.89, 8.17], [0.81, 10.97, 2.48], [2.67, 3.69, 2.77], [10.48, 2.81, 9.73], [6.08, 4.45, 9.51]], "Zr": [[6.43, 11.05, 10.97], [0.18, 10.16, 8.97], [6.46, 4.85, 5.88]]}}, "density": {"method": "The volume that VASP's r²SCAN+rVV10 gave after the learned potential's quench.", "known_error": "It was 4% from the measured density (root mean square) in 45 oxide glasses and dense films.", "g_per_cm3": 2.37}, "thermal_conductivity": {"method": "Calculated by the harmonic theory of Allen and Feldman, in r²SCAN+rVV10 without spin, by our plane-wave PAW DFT code. That relaxed the cell's atoms again at its volume, to 0.003 eV/Å, and found its force constants by perturbation theory, at 500 eV and Γ. They were interpolated to 4×4×4 wavevectors, with the long-ranged forces of the Born charges. A mode's diffusivity sums its couplings to the others by the heat flux, and we gave that sum's delta function a Gaussian's standard deviation of 1.6 meV, which is four spacings of the lower half of the modes. The modes have Bose–Einstein statistics, and the structure is frozen at every temperature. Anharmonicity, the long free paths of sound waves, any electrons' heat and a film's interfaces are left out.", "known_error": "It usually reads low, and it failed its check on films. For about 55 bulk oxide glasses at room temperature, it gave a median 0.8 of the measured value, and 0.65 to 1.1 for eight in ten. About a quarter of those were measured as diffusivities, which we multiplied by our own heat capacities. For 19 oxide and nitride films the median was 0.8 too, but that range was 0.5 to 1.6, and it predicted the changes between one laboratory's films no better than assuming none. In–Zn and In–Ga–Zn oxides read 0.45 to 0.75, and no oxide of Hf or Zr could be checked. Other temperatures are nearly unchecked, and the cold values can be much lower still, as Si₃N₄'s was at 100 K.", "cautions": ["Some of these results are doubtful; see the notes after them."], "at_300_k_w_per_m_k": 0.679, "along_x_y_and_z_at_300_k_w_per_m_k": [0.615, 0.801, 0.62], "by_temperature_w_per_m_k": {"100 K": 0.375, "150 K": 0.491, "200 K": 0.572, "250 K": 0.632, "300 K": 0.679, "400 K": 0.748, "500 K": 0.795, "600 K": 0.828}, "notes_on_the_results": {"cautions": ["In this cell, some interpolated modes away from Γ are imaginary, and are left out."]}}, "dielectric_response": {"method": "Perturbation theory in r²SCAN+rVV10 by our DFT code, on a shifted 2×2×2 mesh, with the ions' part from the harmonic modes at Γ. One soft mode can dominate that part in a cell.", "known_error": "These weren't themselves checked against measurements. In 356 oxide cells both constants were a median 2% above those of a method in VASP, whose static constant erred by about 25% against measured oxides. That one was 1.6 to 1.8 times too high for five of nine films with much La or Zr, and only 0.4 to 0.6 of the four highest measured constants, those of Nb₂O₅, SrTa₂O₆, LaLuO₃ and a bismuth borate.", "electronic_dielectric_constant": 2.34, "static_dielectric_constant": 4.47, "mean_born_charges_e": {"B": 2.25, "O": -1.65, "Si": 3.33, "Zr": 4.32}}, "notes_on_the_results": {"caution": ["In this cell, as last relaxed in r²SCAN+rVV10 by our DFT code, boron has only two neighbours within 2 Å at 1 of 16 sites. The learned potential's fast quench often leaves such atoms, which a real glass needn't have. In r²SCAN+rVV10, cells with them typically have a harmonic mode at 1,800 to 2,100 cm⁻¹, which cells without them lack."]}, "run_times": ["r²SCAN+rVV10 relaxation, perturbation theory with a field and Allen–Feldman sums in our DFT code (103 atoms): 449 s on 16 vCPUs (AMD EPYC)."]}